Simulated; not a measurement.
{"formula": "TlCuAsCl6", "space_group": "C2", "property": "band gap", "method": {"name": "HSE06, without phonons or spin–orbit coupling, but for the values that name the coupling", "program": "dft", "known_error": "In our tests on 44 magnetic insulators of 3d metals, HSE06 missed the measured gap, mostly an edge of absorption, by 0.7 eV on average, and was usually too wide."}, "notes": ["Whether the gap is direct is judged in the zone of the magnetic cell, which is twice as large as the crystal's primitive cell and folds its bands.", "That is with the moments along c, and is only an estimate, since a magnet's band edges may be other states in the two methods.", "The remaining notes are on the crystal's structure and ground state.", "r²SCAN binds monovalent Cu in halides too weakly against divalent Cu and the metal, by 0.3 to 0.5 eV for each Cu atom in our tests against measurement. So it makes the real CuCl, CuBr and CuI unstable, and halides with less Cu too stable.", "r²SCAN+rVV10 can choose the wrong magnetic order, or give one to a crystal that really has none."], "caution": "The crystal's structure or ground state is in some doubt; see the notes after the results.", "structure": {"cell": {"a": 7.391, "b": 10.426, "c": 6.333, "beta": 104.03}, "sites": [["Tl", "2a", 0, 0, 0], ["Cu", "2b", 0, 0.7521, 0.5], ["As", "2b", 0, 0.3909, 0.5], ["Cl", "4c", 0.1171, 0.6107, 0.7622], ["Cl", "4c", 0.1474, 0.2512, 0.7569], ["Cl", "4c", 0.2118, 0.9074, 0.6466]], "relaxed_in": "r²SCAN+rVV10", "starting_structure": "a calculated one from the Alexandria database"}, "values": {"band_gap_eV": 1.99, "gap_type": "indirect", "least_direct_gap_eV": 2.08, "band_gap_with_spin_orbit_eV": 1.97, "sizes_of_the_largest_moments_within_atomic_spheres_μB": {"Cu": 0.64}}, "ground_state": {"method": "r²SCAN+rVV10", "program": "dft", "energy_above_hull_meV_per_atom": 67, "band_gap_eV": 0.8, "band_gap_with_spin_orbit_eV": 0.78, "magnetic_order": "antiferromagnetic"}, "notes_on_the_results": {"notes": ["The gap with spin–orbit coupling is HSE06's, less the 0.02 eV that the coupling takes from the gap in r²SCAN+rVV10 on this structure.", "The remaining notes are on the crystal's structure and ground state.", "The crystal's relaxation moved far from the starting structure."]}, "run_times": {"this_property": ["HSE06 single point with band energies (18 atoms, 18 k-points, bands at 11 k-points, spin-polarised): 2.1 min on 16 vCPUs (Intel Xeon)."]}}